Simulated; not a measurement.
{"formula": "Au14SnSb", "space_group": "Amm2", "property": "relaxed structure and formation energy", "method": {"name": "r²SCAN", "program": "dft", "known_error": "On alloys and other crystals with few anions or none in our tests, it missed measured formation enthalpies by 0.05 eV per atom and volumes by 1.5% on average. Its competing phases and elements may have used any of our builds. Put on one zero, their energies agreed within 0.13 meV per atom in nine of ten, but about one magnetic run in fifty ended in another state."}, "notes": ["A learned potential took the relaxation's first steps, and DFT finished it. No distortion of lower symmetry was looked for, except any that an order of spins or orbitals brings, so the crystal may be unstable against one.", "The values with spin–orbit coupling rest on a further run, with no atom moved. All the others leave it out.", "The hull is built from a list of measured and predicted phases of these elements, in the same method. Most of those were relaxed by a learned potential and then loosely by DFT, which in a few left the potential's cell as it was.", "In our tests the cohesive energies of 22 transition metals missed by 0.4 eV per atom on average, and a compound carries its elements' errors in proportion.", "The states at the Fermi level are averaged over about 0.1 eV.", "A label such as Au1 counts that element's sites, in the structure's order.", "The formation energy is relative to fcc Au, grey Sn and rhombohedral Sb.", "Our list of phases has no other structure of this formula, so none was compared.", "r²SCAN puts grey tin, the reference for Sn, about 0.1 eV per atom too far below white tin, the metal (against the real difference in Mehl et al., arXiv:2010.07168). So a metal's formation energy can be about 0.1 eV too high for each Sn atom, as our fit to measured intermetallics also finds, with a wide scatter. That changes its energy above the hull only where elemental Sn is a competing phase."], "caution": "Some of these results are doubtful; see the notes after them.", "values": {"formation_energy_eV_per_atom": 0.031, "energy_above_hull_meV_per_atom": 52, "cohesive_energy_eV_per_atom": 3.33, "band_gap_eV": 0.0, "states_at_fermi_level_per_eV_per_atom": 0.31, "unenhanced_sommerfeld_coefficient_mJ_per_K2_per_mol_of_atoms": 0.74, "density_g_per_cm3": 16.1, "volume_Å3_per_atom": 19.33, "magnetic_order": "none", "formation_energy_with_spin_orbit_eV_per_atom": 0.033, "band_gap_with_spin_orbit_eV": 0.0, "states_at_fermi_level_with_spin_orbit_per_eV_per_atom": 0.32, "dimensions_of_bonding": 3, "is_polar": true, "nearest_neighbours_Å": {"Au–Sb": 2.76, "Au–Sn": 2.76, "Au–Au": 2.78}, "neighbours": {"Au1, Au2 and Au5": "12 Au at 2.80 to 3.18 Å", "Au3": "1 Sb at 2.76 Å and 8 Au at 2.80 to 3.18 Å", "Au4": "1 Sn at 2.76 Å and 8 Au at 2.80 to 3.18 Å", "Au6": "3 Au (2 at 2.78 and 1 at 2.87 Å), 2 Sn at 2.78 and 2.91 Å and 2 Sb at 2.80 and 2.88 Å", "Au7": "9 Au at 2.78 to 3.16 Å", "Sn": "6 Au (2 at 2.76, 2 at 2.78 and 2 at 2.91 Å) [octahedron, angles 59 to 101°]", "Sb": "6 Au (2 at 2.76, 2 at 2.80 and 2 at 2.88 Å) [octahedron, angles 60 to 101°]"}, "shortest_distances_of_other_pairs_Å": {"Sn–Sb": 3.62}, "lowest_mixture_of_other_formulas": [{"formula": "Au", "share_of_atoms": 0.781}, {"formula": "AuSn", "space_group": "P6_3/mmc", "share_of_atoms": 0.125, "formation_energy_eV_per_atom": -0.13, "structure_is_from": "the Materials Project"}, {"formula": "AuSb2", "space_group": "Pa-3", "share_of_atoms": 0.094, "formation_energy_eV_per_atom": -0.059, "structure_is_from": "the Materials Project"}], "energy_above_that_mixture_meV_per_atom": 52}, "structure": {"cell": {"a": 10.042, "b": 7.103, "c": 8.671}, "sites": [["Au", "2a", 0, 0, 0], ["Au", "2a", 0, 0, 0.499], ["Au", "4c", 0.2264, 0, 0.2564], ["Au", "4c", 0.229, 0, 0.7529], ["Au", "4d", 0, 0.2489, 0.7496], ["Au", "4e", 0.5, 0.298, 0.4932], ["Au", "8f", 0.2251, 0.2527, 0.5048], ["Sn", "2b", 0.5, 0, 0.7014], ["Sb", "2b", 0.5, 0, 0.281]], "relaxed_in": "r²SCAN", "before_relaxation": {"source": "a calculated one from the Alexandria database", "space_group": "Amm2", "cell": {"a": 9.557, "b": 6.302, "c": 10.054}, "sites": [["Au", "2a", 0, 0, 0], ["Au", "2a", 0, 0, 0.4987], ["Au", "4c", 0.2463, 0, 0.1782], ["Au", "4c", 0.2497, 0, 0.679], ["Au", "4d", 0, 0.2474, 0.7464], ["Au", "4e", 0.5, 0.2438, 0.2562], ["Au", "8f", 0.243, 0.2489, 0.4267], ["Sn", "2b", 0.5, 0, 0.508], ["Sb", "2b", 0.5, 0, 0.0004]]}}, "notes_on_the_results": {"notes": ["The crystal's relaxation moved far from the starting structure.", "No lower state came from starting with parallel spins."]}, "run_times": {"relaxation_and_ground_state": ["The learned potential PET-MAD, first guess at the structure, which DFT may not use (16 atoms): 11 s on 4 vCPUs (Intel Xeon).", "r²SCAN single point, 2 runs (16 atoms): 47 s (108 k-points, light settings) and 60 s (32 k-points, spin-polarised) on 4 vCPUs (Intel Xeon).", "r²SCAN single point, 3 runs (16 atoms): from 20 s (108 k-points, spin-polarised, light settings) to 81 s (800 k-points) on 16 vCPUs (Intel Xeon), summing to 2.1 min.", "r²SCAN relaxation, 2 runs (16 atoms): 57 s (144 k-points, 8 steps) and 2.1 min (800 k-points, 13 steps) on 16 vCPUs.", "r²SCAN single point with band energies (16 atoms, 144 k-points, bands at 145 k-points): 61 s on 16 vCPUs (Intel Xeon).", "r²SCAN single point with density of states (16 atoms, 75 k-points, 600-point k-mesh for the density of states): 52 s on 16 vCPUs (Intel Xeon).", "r²SCAN+SOC single point with density of states (16 atoms, 75 k-points, 600-point k-mesh for the density of states): 2.0 min on 16 vCPUs (Intel Xeon).", "Together these used 2.6 vCPU-hours."]}}